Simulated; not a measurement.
{"formula": "Mg8Ag2In", "space_group": "C2/m", "property": "plasma frequency and Fermi velocity", "method": {"name": "r²SCAN", "program": "The DFT code and BoltzTraP2 26.3.1", "known_error": "In our tests on 28 metals, its plasma frequencies missed the measured ones by 13% in the median and were mostly too high, most of all in the magnets Fe and FeSn, at 1.7 and 2.6 times the measured."}, "notes": ["BoltzTraP2 interpolated the bands from 5472 irreducible k-points. The sums over the Fermi surface are at 300 K, without spin–orbit coupling. The plasma frequency is Drude's, unscreened. All electrons are taken to have one mean free path λ, which isn't calculated. Correlations that make electrons heavier are left out."], "structure": {"cell": {"a": 7.947, "b": 12.812, "c": 5.036, "beta": 109.35}, "sites": [["Mg", "4g", 0, 0.2317, 0], ["Mg", "4i", 0.3942, 0, 0.1996], ["Mg", "8j", 0.203, 0.1209, 0.6017], ["Ag", "4h", 0, 0.3069, 0.5], ["In", "2a", 0, 0, 0]], "relaxed_in": "r²SCAN", "starting_structure": "a calculated one from the Alexandria database"}, "values": {"plasma_frequency_eV": 5.77, "rms_fermi_velocity_1e5_m_per_s": 8.84, "resistivity_times_mean_free_path_1e-16_ohm_m2": 14.1, "lowest_plasma_frequency_eV": 5.2, "highest_plasma_frequency_eV": 6.36, "resistivity_times_mean_free_path_along_best_axis_1e-16_ohm_m2": 11.7, "resistivity_times_mean_free_path_along_worst_axis_1e-16_ohm_m2": 17.3}, "ground_state": {"method": "r²SCAN", "program": "dft", "energy_above_hull_meV_per_atom": 79, "magnetic_order": "none"}, "notes_on_the_results": {"notes": ["The plasma frequency is 6.36 eV at 17° from [10−1], 5.68 along b and 5.20 at 10° from [101], with a root mean square of 5.77. On their own k-mesh, these sums have 0.36 states per eV and atom at the Fermi level.", "The resistivity times λ is 11.7 × 10⁻¹⁶ Ω m² at 15° from [10−1], 14.3 along b and 17.3 at 12° from [101], with a harmonic mean of 14.1."]}, "run_times": {"this_property": ["r²SCAN single point with band energies, 13 runs (11 atoms, 200 k-points): from 9 s (bands at 97 k-points) to 81 s (bands at 1,368 k-points) on 16 vCPUs (Intel Xeon), summing to 7.3 min.", "BoltzTraP2, band interpolation and Boltzmann transport, 4 runs (11 atoms): from 7 s (6 bands, 97 irreducible k-points) to 19 s (7 bands, 1,889 irreducible k-points) on 4 vCPUs (AMD EPYC), summing to 43 s.", "BoltzTraP2, band interpolation and Boltzmann transport (11 atoms, 7 bands, 5,472 irreducible k-points): 75 s on 32 vCPUs (AMD EPYC).", "Together these used 2.7 vCPU-hours."]}}